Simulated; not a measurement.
{"formula": "ZnS", "space_group": "R3m", "property": "effective masses", "method": {"name": "r²SCAN without spin–orbit coupling or phonons, as the bare bands' conductivity masses, averaged over each edge's carriers at 300 K", "program": "The DFT code and BoltzTraP2 26.3.1", "known_error": "Our tests don't cover masses that fail their checks, or that are from a gap under 0.1 eV."}, "notes": ["Carrier masses, by BoltzTraP2 on the DFT code's bands in r²SCAN without spin–orbit coupling, whose gap is 2.71 eV. They are averaged over the carriers in all of a band edge's valleys at 300 K, with one relaxation time. The figures in these notes are only a guide, and aren't given as values.", "The remaining notes are on the crystal's structure and ground state.", "The gap in r²SCAN is typically 20 to 30% too narrow, by our tests."], "caution": "Some of these results are doubtful; see the notes after them.", "values": {"electron_mass_mₑ": null, "hole_mass_mₑ": null}, "structure": {"cell": {"a": 3.81, "c": 168.079}, "sites": [["Zn", "3a", 0, 0, 0], ["Zn", "3a", 0, 0, 0.0371], ["Zn", "3a", 0, 0, 0.0926], ["Zn", "3a", 0, 0, 0.1482], ["Zn", "3a", 0, 0, 0.1852], ["Zn", "3a", 0, 0, 0.2408], ["Zn", "3a", 0, 0, 0.2963], ["Zn", "3a", 0, 0, 0.3519], ["Zn", "3a", 0, 0, 0.4074], ["Zn", "3a", 0, 0, 0.463], ["Zn", "3a", 0, 0, 0.5371], ["Zn", "3a", 0, 0, 0.5926], ["Zn", "3a", 0, 0, 0.6482], ["Zn", "3a", 0, 0, 0.7223], ["Zn", "3a", 0, 0, 0.7778], ["Zn", "3a", 0, 0, 0.8334], ["Zn", "3a", 0, 0, 0.8889], ["Zn", "3a", 0, 0, 0.9445], ["S", "3a", 0, 0, 0.0139], ["S", "3a", 0, 0, 0.051], ["S", "3a", 0, 0, 0.1065], ["S", "3a", 0, 0, 0.162], ["S", "3a", 0, 0, 0.1991], ["S", "3a", 0, 0, 0.2547], ["S", "3a", 0, 0, 0.3102], ["S", "3a", 0, 0, 0.3658], ["S", "3a", 0, 0, 0.4213], ["S", "3a", 0, 0, 0.4769], ["S", "3a", 0, 0, 0.551], ["S", "3a", 0, 0, 0.6065], ["S", "3a", 0, 0, 0.662], ["S", "3a", 0, 0, 0.7361], ["S", "3a", 0, 0, 0.7917], ["S", "3a", 0, 0, 0.8473], ["S", "3a", 0, 0, 0.9028], ["S", "3a", 0, 0, 0.9584]], "relaxed_in": "r²SCAN", "starting_structure": "a calculated one from the Materials Project"}, "ground_state": {"method": "r²SCAN", "program": "dft", "energy_above_hull_meV_per_atom": 0, "magnetic_order": "none"}, "notes_on_the_results": {"notes": ["Electrons, whose edge lies at Γ: 0.21 mₑ in the ab plane and 0.22 along c, with a harmonic mean of 0.21. Their density-of-states mass, with all bands and valleys, is 0.20 mₑ. At the edge's own wavevector, the next band lies 0.21 eV higher. Among the states within 0.1 eV of the edge, that vertical distance falls to zero.", "Holes, whose edge lies at Γ: 1.15 mₑ in the ab plane and 2.32 along c, with a harmonic mean of 1.39. Their density-of-states mass, with all bands and valleys, is 2.02 mₑ. Two bands meet at the edge, to within 5 meV.", "These masses aren't settled, since they fail our usual checks: the holes' interpolated slopes are too far from the calculated ones."]}, "run_times": {"this_property": ["r²SCAN single point with band energies, 14 runs (36 atoms, 49 k-points): from 22 s (bands at 44 k-points) to 2.8 min (bands at 160 k-points) on 16 vCPUs, summing to 21 min.", "BoltzTraP2, band interpolation and Boltzmann transport (36 atoms, 26 bands, 136 irreducible k-points): 20 s on 4 vCPUs (AMD EPYC).", "Together these used 5.6 vCPU-hours."]}}